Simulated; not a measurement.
{"material": "amorphous SiO₂/largely crystalline HfO₂ with an oxide layer of Ho", "family": "dipole layers between amorphous silica and largely crystalline hafnia", "design": {"dopant": "Ho", "codopant": null, "share": 50}, "added_cations_1e14_per_cm2": {"Ho": 7.26}, "method": "Learned potentials made this structure. NEP89 quenched the two films, and PET-MAD relaxed them, and then, with every mass set to 25 u, melted the middle of the stack at 5000 K, held it at 3200 K for 4.5 ps, cooled it to 1400 K in 9 ps and then to 100 K, and relaxed it. r²SCAN in our DFT code at 500 eV (PAW, Γ point, dipole correction) then relaxed it for up to 12 steps, towards 0.12 eV/Å. Atoms tagged 0 stayed where the potentials put them, and those tagged 2 moved as one body. The undoped stacks' and crystalline oxides' values were calculated beforehand in our DFT code, with the same PAW files. A threshold shift is the vacuum step of a blank, which is the same stack with a layer of HfO₂, less this stack's. The learned potential is poor for open 4f shells, so it melted Y in place of Ho, and only the DFT relaxation tells the two apart. There Ho is trivalent, with its 4f electrons held in the core, so their levels are left out of the gap.", "check_against_measurements": "This method missed its check: for six elements, differences between mean shifts were 0.32 V off, where 0.25 was allowed and predicting no change gives 0.44. That supports a large change's direction, and not its size. The other quantities are unchecked. No measured shift was compared for Ho.", "limits": "There is no silicon channel, gate metal or fixed charge, and the layer was put at the interface by hand. The potentials have no explicit long-range electrostatics. PET-MAD's energies favour large dipoles more than r²SCAN's do, so it probably exaggerates differences between layers. The slab's free faces can set its gap. The melt's height is fixed by an assumed volume for each oxide, which the added thickness mostly repeats.", "note": "This is one small glass. Its step scatters from glass to glass by 0.6 to 1.2 V, depending on the layer, so only the mean of many is a prediction. A state's shares are as our DFT code divides it among the atoms, and another division would give other shares.", "caution": "Some of these results are doubtful; see the notes after them.", "zero_of_the_shifts": "The blank only adds HfO₂ to HfO₂, which should shift nothing, yet its vacuum step lies 0.26 ± 0.05 V from that of the stack with no layer, for an unknown cause. So the zero of these shifts is unsure by about that much, and those from the blank were mostly more negative than the measured ones.", "threshold_shift_of_all_cells_V": {"mean": -0.288, "standard_error": 0.065, "cells": 128, "mean_from_the_stack_with_no_layer": -0.023}, "r2SCAN": {"vacuum_step_hafnia_less_silica_eV": -2.144, "slab_gap_eV": 3.643, "highest_filled_state_shares": {"O": 0.95, "Si": 0.04, "Hf": 0.0, "Ho": 0.01}, "lowest_empty_state_shares": {"O": 0.42, "Si": 0.0, "Hf": 0.55, "Ho": 0.03}, "threshold_shift_V": 0.551, "largest_force_left_eV_per_angstrom": 2.154, "dopants": {"Ho": {"effective_coordination_number": 5.23, "oxygen_bond_angstrom": 2.252, "share_of_its_oxygens_on_Si": 0.33, "share_of_its_oxygens_on_Hf": 0.72}}, "Si_O_Si_bridges": 43, "oxygens_on_one_Si": 11, "O_O_bonds": 0}, "structure_from_the_learned_potentials": {"cell_angstrom": [10.5, 10.5, 29.0], "elements": "O O O Si O O Si O O Si Si Si O O Si Si O Si O Si O Si Si Si O O Si O Si O O O Si Si O O Si O O Si O O Si O O O O O O O O O O Si O Si Si O O Si O O O O O O O O Si O O O O O O O Hf Hf Hf Hf Hf Hf O Hf O Hf O O O O Hf O Hf O O O Hf O O Hf O O O O O O Hf Hf O O O O Hf Hf O O O O O O O O O O Hf O O O O O Hf Hf Hf Hf O Hf O Hf O O O O O Hf Ho Ho O O O O Ho O O Ho O Ho O Ho O O Ho O Ho O", "tags": "10010000100000111011110111110010001010000100001011110011000110000111010121122221211111121222112222112211111121212121211121222121221122221212122111111111111111111111", "positions_angstrom": [[3.978, 9.987, 12.226], [1.394, 6.51, 7.442], [8.62, 4.161, 5.185], [10.286, 7.611, 11.087], [8.257, 10.079, 8.725], [5.277, 7.773, 5.657], [3.845, 8.242, 6.225], [9.301, 0.424, 6.623], [4.98, 8.312, 10.199], [4.896, 7.31, 8.935], [1.675, 0.043, 8.81], [8.517, 4.153, 8.313], [9.757, 8.275, 7.356], [2.667, 0.768, 7.773], [8.324, 9.978, 10.338], [7.148, 2.014, 11.045], [5.738, 1.592, 11.81], [6.628, 7.547, 6.51], [4.269, 5.943, 9.618], [2.63, 0.279, 11.888], [4.013, 2.054, 9.857], [7.964, 5.724, 11.138], [4.367, 3.67, 6.228], [6.142, 8.169, 11.328], [9.519, 9.028, 10.901], [8.642, 3.816, 14.402], [7.393, 3.873, 13.394], [0.122, 8.899, 15.662], [2.022, 5.938, 6.06], [6.277, 7.185, 8.077], [7.083, 6.988, 10.704], [3.202, 4.806, 6.093], [3.911, 0.792, 6.763], [8.727, 9.536, 7.274], [6.541, 2.524, 9.593], [3.847, 7.892, 7.828], [0.499, 10.315, 16.439], [3.892, 2.138, 5.805], [4.679, 3.568, 7.817], [0.535, 7.675, 8.163], [0.061, 2.708, 6.354], [7.851, 2.997, 12.078], [7.195, 4.681, 5.855], [7.486, 8.92, 6.443], [1.434, 8.998, 8.407], [0.747, 5.16, 5.343], [7.279, 5.283, 12.532], [3.81, 9.864, 5.982], [0.161, 7.093, 9.612], [8.386, 1.004, 10.819], [5.952, 8.142, 12.94], [1.622, 0.076, 13.127], [7.202, 4.192, 7.393], [10.064, 4.243, 6.004], [9.439, 6.285, 11.655], [3.743, 5.384, 11.1], [5.148, 2.332, 8.745], [7.341, 6.294, 5.794], [0.371, 0.977, 8.609], [4.404, 2.447, 11.375], [2.072, 0.089, 10.39], [2.702, 7.331, 5.47], [9.688, 4.899, 7.456], [8.979, 2.593, 8.429], [5.714, 4.137, 5.377], [0.896, 7.638, 12.237], [2.184, 4.94, 11.226], [8.27, 4.812, 9.806], [9.943, 1.676, 7.478], [4.104, 6.381, 12.288], [5.21, 1.019, 7.759], [3.105, 1.898, 12.216], [9.968, 1.01, 23.815], [9.239, 1.975, 19.103], [1.586, 5.303, 18.195], [1.219, 3.403, 21.799], [2.972, 4.82, 22.28], [1.219, 2.158, 23.387], [8.225, 7.402, 23.39], [9.915, 5.86, 18.086], [6.471, 4.821, 22.28], [8.17, 3.558, 19.656], [7.503, 10.297, 17.822], [1.062, 8.781, 19.687], [7.012, 2.366, 16.478], [4.541, 9.005, 19.584], [6.668, 2.087, 19.77], [8.23, 8.652, 21.808], [3.008, 2.316, 19.785], [1.221, 5.931, 22.0], [9.972, 10.066, 22.293], [1.222, 8.652, 21.807], [1.469, 3.679, 19.502], [4.568, 9.982, 17.881], [9.975, 8.699, 23.77], [2.97, 8.7, 23.763], [8.22, 2.155, 23.385], [2.969, 3.453, 23.755], [5.995, 3.505, 14.086], [5.094, 9.775, 13.896], [9.97, 3.451, 23.76], [4.72, 0.682, 21.996], [3.553, 3.708, 15.584], [9.82, 9.953, 20.194], [6.512, 9.604, 20.19], [3.796, 8.585, 14.679], [4.843, 3.147, 19.56], [1.879, 4.947, 15.968], [4.722, 5.935, 21.992], [10.028, 4.572, 20.023], [6.468, 3.452, 23.751], [1.247, 2.712, 17.795], [2.968, 10.069, 22.289], [8.128, 0.446, 19.577], [2.975, 6.258, 23.808], [3.182, 4.779, 20.109], [8.222, 0.678, 22.001], [8.391, 7.301, 17.856], [2.828, 7.756, 19.265], [2.857, 10.08, 20.145], [2.97, 1.012, 23.811], [6.63, 9.705, 15.345], [1.218, 0.68, 22.002], [4.718, 3.408, 21.797], [6.47, 10.069, 22.288], [5.975, 5.641, 15.694], [6.472, 6.258, 23.808], [4.967, 4.518, 18.116], [8.226, 3.403, 21.799], [8.223, 5.931, 21.996], [5.879, 0.673, 16.73], [5.524, 3.827, 16.101], [4.719, 2.158, 23.381], [4.723, 7.404, 23.387], [9.971, 6.256, 23.812], [9.972, 4.818, 22.285], [10.413, 7.259, 19.47], [1.222, 7.403, 23.391], [1.979, 6.247, 14.379], [6.473, 8.7, 23.76], [5.373, 7.24, 19.078], [4.721, 8.657, 21.804], [6.468, 1.012, 23.809], [3.679, 6.085, 18.482], [2.736, 0.954, 18.12], [0.858, 5.212, 12.827], [0.945, 9.901, 17.975], [8.493, 4.418, 17.894], [1.185, 3.633, 14.431], [6.981, 9.528, 11.079], [2.628, 1.984, 14.492], [4.636, 0.912, 15.062], [4.638, 4.018, 11.437], [1.674, 8.53, 14.087], [3.352, 6.277, 16.556], [7.403, 7.266, 19.824], [1.858, 0.522, 15.925], [8.376, 8.977, 16.372], [6.654, 4.887, 20.197], [10.394, 5.313, 16.252], [9.215, 2.966, 16.264], [4.677, 2.049, 17.735], [4.533, 6.507, 14.377], [9.638, 0.658, 16.288]]}, "structure_after_r2SCAN": {"cell_angstrom": [10.5, 10.5, 29.0], "elements": "O O O Si O O Si O O Si Si Si O O Si Si O Si O Si O Si Si Si O O Si O Si O O O Si Si O O Si O O Si O O Si O O O O O O O O O O Si O Si Si O O Si O O O O O O O O Si O O O O O O O Hf Hf Hf Hf Hf Hf O Hf O Hf O O O O Hf O Hf O O O Hf O O Hf O O O O O O Hf Hf O O O O Hf Hf O O O O O O O O O O Hf O O O O O Hf Hf Hf Hf O Hf O Hf O O O O O Hf Ho Ho O O O O Ho O O Ho O Ho O Ho O O Ho O Ho O", "tags": "10010000100000111011110111110010001010000100001011110011000110000111010121122221211111121222112222112211111121212121211121222121221122221212122111111111111111111111", "positions_angstrom": [[3.993, 10.163, 12.11], [1.394, 6.51, 7.442], [8.62, 4.161, 5.185], [10.246, 7.684, 11.092], [8.257, 10.079, 8.725], [5.277, 7.773, 5.657], [3.845, 8.242, 6.225], [9.301, 0.424, 6.623], [4.845, 8.356, 10.142], [4.896, 7.31, 8.935], [1.675, 0.043, 8.81], [8.517, 4.153, 8.313], [9.757, 8.275, 7.356], [2.667, 0.768, 7.773], [8.129, 9.894, 10.338], [7.153, 2.016, 11.078], [5.73, 1.68, 11.897], [6.628, 7.547, 6.51], [4.359, 5.878, 9.548], [2.587, 0.387, 11.865], [4.01, 2.144, 9.871], [7.966, 5.81, 11.059], [4.367, 3.67, 6.228], [5.889, 8.036, 11.408], [9.38, 9.018, 10.914], [9.043, 4.168, 14.136], [7.669, 3.997, 13.301], [0.435, 9.533, 15.538], [2.022, 5.938, 6.06], [6.277, 7.185, 8.077], [7.003, 7.023, 10.681], [3.202, 4.806, 6.093], [3.911, 0.792, 6.763], [8.727, 9.536, 7.274], [6.521, 2.525, 9.635], [3.847, 7.892, 7.828], [0.83, 10.98, 16.17], [3.892, 2.138, 5.805], [4.679, 3.568, 7.817], [0.535, 7.675, 8.163], [0.061, 2.708, 6.354], [7.966, 2.996, 12.04], [7.195, 4.681, 5.855], [7.486, 8.92, 6.443], [1.434, 8.998, 8.407], [0.747, 5.16, 5.343], [7.295, 5.309, 12.424], [3.81, 9.864, 5.982], [0.202, 7.142, 9.644], [8.279, 0.901, 10.882], [6.029, 8.434, 13.061], [1.559, 0.068, 13.028], [7.202, 4.192, 7.393], [10.064, 4.243, 6.004], [9.436, 6.334, 11.616], [4.02, 5.55, 11.122], [5.148, 2.332, 8.745], [7.341, 6.294, 5.794], [0.371, 0.977, 8.609], [4.41, 2.523, 11.373], [2.066, 0.161, 10.368], [2.702, 7.331, 5.47], [9.688, 4.899, 7.456], [8.979, 2.593, 8.429], [5.714, 4.137, 5.377], [0.811, 7.76, 12.297], [2.467, 5.32, 11.519], [8.266, 4.854, 9.769], [9.943, 1.676, 7.478], [4.877, 6.703, 11.948], [5.21, 1.019, 7.759], [3.06, 2.035, 12.187], [10.293, 1.938, 23.428], [9.553, 2.859, 18.636], [1.762, 6.195, 17.922], [1.544, 4.331, 21.412], [3.296, 5.748, 21.893], [1.544, 3.086, 23.0], [8.55, 8.33, 23.003], [10.234, 6.834, 17.506], [6.796, 5.749, 21.892], [8.494, 4.499, 19.22], [7.819, 10.957, 17.497], [1.351, 9.534, 19.349], [7.416, 3.012, 16.463], [4.88, 9.813, 19.262], [7.008, 3.004, 19.476], [8.555, 9.58, 21.42], [3.19, 3.127, 19.386], [1.545, 6.859, 21.612], [10.296, 10.994, 21.906], [1.547, 9.58, 21.419], [1.683, 4.56, 19.146], [4.853, 10.754, 17.549], [10.3, 9.627, 23.382], [3.295, 9.629, 23.376], [8.545, 3.083, 22.998], [3.293, 4.381, 23.368], [6.364, 3.604, 14.148], [5.199, 10.208, 13.717], [10.294, 4.379, 23.373], [5.044, 1.61, 21.609], [3.933, 4.398, 15.33], [10.146, 10.858, 19.81], [6.795, 10.566, 19.835], [3.923, 9.041, 14.601], [5.072, 3.825, 19.252], [2.2, 5.526, 15.882], [5.047, 6.863, 21.604], [10.311, 5.407, 19.73], [6.793, 4.38, 23.364], [1.528, 3.744, 17.317], [3.293, 10.997, 21.902], [8.446, 1.326, 19.165], [3.3, 7.186, 23.421], [3.444, 5.602, 19.751], [8.547, 1.607, 21.613], [8.633, 8.12, 17.385], [3.14, 8.542, 18.986], [3.194, 10.926, 19.774], [3.295, 1.94, 23.424], [6.883, 10.425, 15.011], [1.543, 1.608, 21.615], [5.042, 4.336, 21.409], [6.795, 10.998, 21.901], [6.348, 6.175, 15.392], [6.797, 7.186, 23.42], [5.37, 5.256, 17.951], [8.551, 4.331, 21.411], [8.548, 6.86, 21.609], [6.19, 1.338, 16.388], [5.897, 4.437, 15.965], [5.044, 3.086, 22.994], [5.048, 8.333, 22.999], [10.296, 7.184, 23.425], [10.297, 5.746, 21.897], [10.518, 8.144, 19.126], [1.547, 8.331, 23.004], [2.525, 6.517, 14.05], [6.798, 9.628, 23.373], [5.743, 8.092, 18.729], [5.046, 9.585, 21.417], [6.793, 1.94, 23.422], [4.118, 6.898, 18.251], [3.063, 1.682, 17.79], [0.909, 5.542, 12.914], [1.32, 10.659, 17.706], [9.059, 5.23, 17.395], [1.314, 4.121, 14.581], [6.766, 9.44, 11.003], [3.01, 2.704, 14.342], [4.758, 1.4, 14.875], [4.691, 4.083, 11.581], [1.792, 8.676, 14.056], [3.704, 6.878, 16.367], [7.875, 8.155, 19.429], [2.099, 1.348, 15.706], [8.671, 9.74, 15.936], [7.202, 5.974, 19.788], [10.971, 6.727, 15.699], [9.655, 3.454, 16.081], [4.982, 2.774, 17.45], [4.763, 6.98, 14.226], [9.931, 1.262, 16.035]]}, "notes_on_the_results": {"known_limit": "Where our DFT code holds a lanthanide's 4f shell in the core, it uses pslibrary's PAW files with an added f projector. That projector was set by agreement with VASP, so a repeat in VASP isn't wholly independent. "}, "run_times": ["melt and quench of 2 cells with the learned potential PET-MAD, 64 runs (164 atoms): 2,412 to 5,199 s each on 4 vCPUs (AMD EPYC, Intel Xeon).", "r²SCAN relaxation in our DFT code, 128 runs (164 atoms): 117 to 1,041 s each on 16 vCPUs (AMD EPYC, Intel Xeon).", "HSE06 single point in our DFT code, 4 runs (164 atoms): 493 to 879 s each on 16 vCPUs (AMD EPYC, Intel Xeon)."]}